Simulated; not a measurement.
{"formula": "EuZnGeS4", "space_group": "Fddd", "property": "relaxed structure and ground state", "method": {"name": "revPBE", "program": "dft", "in_general": "The crystal is relaxed with density functional theory in a plane-wave PAW code, using revPBE, a GGA functional, with spin. DFT starts from a learned potential's guess (PET-MAD or PET-OMat) where that lies near the starting structure, and from the starting structure too where the guess goes far. A few collinear magnetic orders are tried wherever a moment survives, and the relaxation keeps the starting symmetry unless such an order lowers it. All this is at 0 K, for perfectly ordered crystals, without zero-point energy, spin–orbit coupling, a Hubbard U or long-range dispersion forces.", "caveats": ["The ground state's runs didn't search the filling of the open d or f shell, so a state of lower energy, perhaps with a gap, may have been missed.", "Its measured Zn–S and Ge–S bonds are about equally long, so Zn and Ge are probably mixed in the real crystal. Here they are ordered."]}, "notes": ["Eu's 4f electrons are in the valence. Functionals often place such levels poorly, and we haven't tested revPBE on them."], "structure": {"origin_choice": 2, "cell": {"a": 12.415, "b": 20.808, "c": 20.972}, "sites": [["Eu", "8a", 0.125, 0.125, 0.125], ["Eu", "8b", 0.125, 0.125, 0.625], ["Eu", "16g", 0.125, 0.125, 0.3684], ["Zn", "32h", 0.0887, 0.2951, 0.2473], ["Ge", "32h", 0.1298, 0.2605, 0.7524], ["S", "32h", 0.0082, -0.0004, 0.9125], ["S", "32h", 0.0052, 0.2502, 0.6687], ["S", "32h", 0.0107, 0.3449, 0.4996], ["S", "32h", 0.0193, 0.0786, 0.751]], "relaxed_in": "revPBE", "starting_structure": "a measured one from the Crystallography Open Database", "before_relaxation": {"space_group": "Fddd", "origin_choice": 2, "cell": {"a": 12.234, "b": 20.398, "c": 20.682}, "sites": [["Eu", "8a", 0.125, 0.125, 0.125], ["Eu", "8b", 0.125, 0.125, 0.625], ["Eu", "16g", 0.125, 0.125, 0.3732], ["Zn", "32h", 0.0862, 0.3041, 0.2498], ["Ge", "32h", 0.1241, 0.2625, 0.7505], ["S", "32h", 0.0007, 0, 0.9167], ["S", "32h", 0.0013, 0.2503, 0.667], ["S", "32h", 0.0044, 0.345, 0.4991], ["S", "32h", 0.0149, 0.0794, 0.7512]]}}, "values": {"volume_Å3_per_atom": 24.19, "density_g_per_cm3": 4.1, "formation_energy_eV_per_atom": -0.906, "band_gap_eV": 0.0, "magnetic_order": "antiferromagnetic", "net_spin_moment_μB_per_formula_unit": 0.0, "largest_atomic_spin_moment_μB": 6.8}, "measured": ["Measured at 296 K: a = 12.234 Å, b = 20.398 Å and c = 20.682 Å (Chi et al., RSC Advances, 2017; COD 7227463). The relaxed volume is 5.0% larger. In the measured cell, the relaxed fractional coordinates put every atom within 0.20 Å of its measured place."], "notes_on_the_results": {"notes": ["Relaxed EuZnGeS₄: space group Fddd, 56 atoms in the primitive cell, 24.19 Å³ per atom, 4.10 g/cm³", "Neighbours: Eu1 has 8 S at 3.17 Å. Eu2 and Eu3 have 8 S at 3.06 to 3.24 Å. Zn has 4 S (1 at 2.33, 2 at 2.35 and 1 at 2.49 Å) [ZnS₄, with angles of 96 to 128°]. Ge has 4 S at 2.22 to 2.36 Å [GeS₄ tetrahedron, angles 93 to 121°]. S1 has 2 Zn at 2.33 and 2.35 Å (76° apart) and 2 Eu at 3.06 and 3.17 Å. S2 has 2 Ge at 2.35 and 2.36 Å (87° apart) and 2 Eu at 3.14 and 3.24 Å. S3 and S4 have 1 Ge at 2.22 to 2.24 Å, 1 Zn at 2.35 to 2.49 Å (Ge–S–Zn 107 to 119°) and 2 Eu at 3.07 to 3.19 Å. The shortest Zn–Zn distance is 2.90 Å, Ge–Ge 3.25 Å, Zn–Ge 3.68 Å, Eu–Ge 3.89 Å and Eu–Zn 3.96 Å.", "DFT ends in this structure both from the starting structure and from a learned potential's guess.", "Formation energy: −0.906 eV per atom, from bcc Eu (space group Im-3m, antiferromagnetic in revPBE), hcp Zn (space group P6_3/mmc), Ge (space group Fd-3m) and orthorhombic S₈ (space group Fddd).", "Magnetism: undecided, since the lowest states are too close to rank with confidence. One has a net moment of 1.8 μB per formula unit, and the results here are for another, which is antiferromagnetic, with no net moment. Spins are opposed in all of the Eu1–Eu3 pairs at 5.10 Å and in none of the Eu2–Eu3 pairs at 5.38 Å. The pairs that S bridges at over 140° are Eu–S–Eu at 6.06 Å (144 to 153°), half opposed. The moments within atomic spheres, whose radii are about 0.4 of each atom's shortest bond and so grow with it, are Eu1 ±6.76, Eu2 ±6.80, Eu3 ±6.76 μB.", "This is the lowest state found from 46 collinear starts. On the structure relaxed from parallel spins, rougher runs with fewer k-points give the states these energies in meV per Eu, by the share of pairs that are opposed: this order (all of Eu1–Eu3 at 5.10 Å, none of Eu2–Eu3 at 5.38 Å, none of Eu1–Eu3 at 6.06 Å, all of Eu2–Eu3 at 6.06 Å and none of Eu3–Eu3 at 6.21 Å), −2.2; half of Eu1–Eu3 at 5.10 Å, half of Eu2–Eu3 at 5.38 Å, half of Eu1–Eu3 at 6.06 Å, half of Eu2–Eu3 at 6.06 Å and all of Eu3–Eu3 at 6.21 Å, −2.1; all of Eu1–Eu3 at 5.10 Å, all of Eu2–Eu3 at 5.38 Å, none of Eu1–Eu3 at 6.06 Å, none of Eu2–Eu3 at 6.06 Å and none of Eu3–Eu3 at 6.21 Å, −2.1; all of Eu1–Eu3 at 5.10 Å, all of Eu2–Eu3 at 5.38 Å, all of Eu1–Eu3 at 6.06 Å, all of Eu2–Eu3 at 6.06 Å and none of Eu3–Eu3 at 6.21 Å, −2.0; parallel, 0. With the full k-points, and relaxed only where that promised a gain, this state lies 2.1 meV per Eu below parallel spins. Relaxing this order promised next to no gain, so its structure is the one to which the parallel start relaxed. The list leaves out further states, from −2.1 up.", "Band gap (revPBE): none, or under 0.05 eV, as the valence and conduction bands touch or nearly do. The density of states at the Fermi level, averaged over about 0.1 eV, is 0.60 per eV per atom."]}, "run_times": {"this_calculation": ["The learned potential PET-OMat, first guess at the structure, which DFT may not use (56 atoms): 8 s on 4 vCPUs (Intel Xeon).", "revPBE single point, 55 runs (spin-polarised): from 24 s (56 atoms, 3×3×3 k-mesh, light settings) to 3.1 min (56 atoms, 4×4×4 k-mesh) on 16 vCPUs, summing to 63 min.", "revPBE relaxation, 2 runs (56 atoms, spin-polarised): 85 s (16 k-points, 6 steps) and 2.7 min (32 k-points, 8 steps) on 16 vCPUs.", "revPBE single point with band energies (56 atoms, 4×4×4 k-mesh, bands at 50 k-points, spin-polarised): 7.9 min on 16 vCPUs (Intel Xeon).", "Together these used 20 vCPU-hours."]}}